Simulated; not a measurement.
{"formula": "ZrSe2", "space_group": "P-3m1", "property": "the gap in a hybrid made for molecules, with unscreened exchange at long range", "method": {"name": "a long-range corrected hybrid, starting from the crystal as relaxed in r²SCAN+rVV10", "program": "dft", "settings": {"hybrid": "LC-wPBE"}, "run_in": "LC-ωPBE", "as_run": ["The DFT code calculated the crystal as relaxed in r²SCAN+rVV10, with no atom moved, in LC-ωPBE, which has no exact exchange at short range and 100% at long range, on PBE."], "in_general": "CAM-B3LYP (Yanai et al., 2004) and LC-ωPBE (Vydrov and Scuseria, 2006) lack a crystal's screening. Spin–orbit coupling and zero-point motion are left out. Allowing for those, in our tests CAM-B3LYP's gaps were 1 to 3 eV too wide in semiconductors and main-group oxides, and LC-ωPBE's 4 to 5, reaching 5 and 7 with partly filled d shells. CAM-B3LYP was within about 1 eV in alkali halides and alkaline-earth fluorides. The DFT code gives the levels and the moments. Our own scripts find the band edges, taking levels between the k-mesh's points from a like hybrid of shorter range."}, "notes": ["The DFT code calculated the crystal as relaxed in r²SCAN+rVV10, with no atom moved, in LC-ωPBE, which has no exact exchange at short range and 100% at long range, on PBE."], "values": {"band_gap_by_LC-ωPBE_in_eV": 5.26}, "structure": {"cell": {"a": 3.788, "c": 6.183}, "sites": [["Zr", "1a", 0, 0, 0], ["Se", "2d", "1/3", "2/3", 0.2537]], "relaxed_in": "r²SCAN+rVV10", "starting_structure": "a calculated one from the Materials Project"}, "notes_on_the_results": {"notes": ["Band gap (LC-ωPBE): 5.26 eV, indirect, from Γ to L. The least direct gap is 6.25 eV, at Γ. r²SCAN+rVV10's own gap is 0.59 eV, and its least direct gap is 1.34 eV."]}, "run_times": {"this_calculation": ["LC-ωPBE single point (3 atoms, 240 k-points): 24 s on 16 vCPUs (Intel Xeon).", "The DFT code, double-range-separated hybrid single point with band energies (3 atoms, 240 k-points, bands at 4 k-points): 32 s on 16 vCPUs (Intel Xeon).", "Together these used 15 vCPU-minutes."]}}